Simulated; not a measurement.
{"reaction": "WBr5 + SiH4 → WHBr4 + SiH3Br", "what": "Exchange of Br in tungsten pentabromide with SiH4, giving the hydride and SiH3–Br, in the gas", "about": "Each species is calculated as one uncharged molecule in vacuum, in its lowest form found, whatever its form in a real solid, liquid or vapour. Molecules are chosen to fill series, and some have never been made.", "series": ["Exchange of Br in MBr5 with SiH4, giving the hydride and SiH3–Br, in the gas", "Exchange of X in WX5 with SiH4, giving the hydride and SiH3–X, in the gas", "Exchange of Br in WBr5 with a co-reactant, in the gas"], "method": {"program": "The DFT code, in Gaussian basis sets, with all electrons and scalar relativity (X2C).", "structures": "Shapes, conformers and spins were searched with the learned potential OrbMol-v2. The lowest few of each spin were then relaxed in PBE0-D3(BJ), which also gave the harmonic vibrations. That used x2c-TZVPPall on C and H, and the energies' basis on other atoms.", "energies": "Single points on those structures, each with a search for lower electronic states, in x2c-TZVPPall (quadruple zeta from K on) with added diffuse functions, and with no counterpoise correction. Open shells are unrestricted, and so is a singlet where that lowers it. Each species has the spin that is lowest in ωB97M-V, which is the main method. ωB97M(2) is a double hybrid. Its second-order term can fail badly for a partly filled d shell, above all in the first row.", "CCSD(T)": "On restricted Hartree–Fock orbitals, in x2c-TZVPPall, plus MP2's change on going to x2c-QZVPPall with added diffuse functions. Hf to Hg instead have cc-pwCVTZ-PP and cc-pwCVQZ-PP, with core potentials. The valence is correlated, with any shells just under it, and the rest is frozen. It isn't extrapolated to a complete basis.", "thermal_terms": "An ideal gas at 1 bar, of rigid rotors with PBE0-D3(BJ)'s unscaled harmonic vibrations. The entropy of modes under about 100 cm⁻¹ is damped by Grimme's formula. Only one conformer counts, so entropies and free energies of floppy molecules are rough. All the methods share these terms, and the spin–orbit shift.", "charges_and_bond_orders": "Intrinsic charges and spin populations come from the DFT code's own form of intrinsic atomic orbitals, and bond orders are Wiberg–Mayer indices in similar orbitals.", "spin_orbit_coupling": "Its shift is that of self-consistent two-component PBE0, in a triple-zeta basis with spin–orbit core potentials on heavy atoms. A light degenerate radical has its first-order lowering instead, and a free F, Cl or Br atom has its hydride's shift plus that lowering (an atom's from the DFT code's built-in PBE atom)."}, "check_against_measurements": "This reaction counts as unchecked, as the check had too few cases like it. On 30 measured exchange enthalpies (nearly all the mean, per ligand, of replacing all of a centre's halides, methyls or hydrides with HF or water), ωB97M-V is off by a mean of 5 kJ/mol (11%), and passes the marks that were set beforehand.", "check_of_the_search": "Of 139 random reactions that were searched again, with 2.5 times the effort and other random starts, 0 of 263 species and 2 of 32 saddles came out over 4 kJ/mol lower. The largest fall in a barrier was 41 kJ/mol (13%). The reaction enthalpies moved by a mean of 0.1 kJ/mol (0.04%). That leaves out 1 whose repeat hadn't ended.", "doubts": ["Some of these results are doubtful; see the notes after them."], "products_less_reactants": {"enthalpy_at_298_K_kJ_per_mol": {"ωB97M-V": -3.9, "PBE0-D3(BJ)": 3.2, "r²SCAN-D4": 7.2, "ωB97M(2)": 11.3, "CCSD(T)": 5.8}, "agreement": "The 5 values leave its sign open, as at least one is within 4 kJ/mol of zero. They span 15 kJ/mol.", "its_parts_kJ_per_mol": {"ωB97M-V electronic energy": -11.9, "spin–orbit shift": 6.4, "PBE0-D3(BJ) zero-point energy": 4.6, "heating to 298 K": -3.1}, "PBE0-D3(BJ)_entropy_at_298_K_J_per_mol_K": 32, "ωB97M-V_Gibbs_energy_at_1_bar_kJ_per_mol": {"298 K": -14, "500 K": -20, "700 K": -26}, "D3(BJ)_dispersion's_part_of_PBE0's_value_kJ_per_mol": 6.1}, "barrier": {"path": "One step, in the reactant's spin, in which one molecule of silane passes a hydrogen to the centre and takes the ligand, through a four-membered ring. No other mechanism was searched, and one may be faster.", "search": "It's the lowest found in 16 tries with the learned potential OrbMol-v2, refined in PBE0-D3(BJ). It was followed downhill to both sides in PBE0-D3(BJ) too.", "check_against_measurements": "This kind of step is unchecked, as the check had no such case. A check on 9 measured activation energies (of β-hydride elimination from alkyls of B, Al and Ga, and of the decay of SiH4, Si2H6 and GeH4) missed its marks, as only 5 gave a saddle in PBE0. With ωB97M-V added for such saddles, 9 of the same cases give one, and ωB97M-V is off by a mean of 10 kJ/mol (6.3%), and most on Si2H6, whose saddle lies under its products. Its changes between like molecules are 83% off, and too few are clear for a verdict.", "from_the_separate_reactants_to_the_saddle_without_tunnelling": {"enthalpy_at_298_K_kJ_per_mol": {"ωB97M-V": 54.6, "PBE0-D3(BJ)": 47.5, "r²SCAN-D4": 60.7, "ωB97M(2)": 58.2, "CCSD(T)": 57.9}, "agreement": "The 5 values agree on its sign. They span 13 kJ/mol, or 24% of ωB97M-V's.", "its_parts_kJ_per_mol": {"ωB97M-V electronic energy": 44.8, "spin–orbit shift": 6.3, "PBE0-D3(BJ) zero-point energy": 7.3, "heating to 298 K": -3.8}, "PBE0-D3(BJ)_entropy_at_298_K_J_per_mol_K": -142, "ωB97M-V_Gibbs_energy_at_1_bar_kJ_per_mol": {"298 K": 97, "500 K": 127, "700 K": 156}, "D3(BJ)_dispersion's_part_of_PBE0's_value_kJ_per_mol": -21.2}, "saddle_in_PBE0-D3(BJ)": {"imaginary_wavenumber_cm⁻¹": 167, "breaking": [{"bond": "Si–H", "length_Å": 1.737, "order": 0.34}, {"bond": "W–Br", "length_Å": 2.655, "order": 0.49}], "forming": [{"bond": "W–H", "length_Å": 1.771, "order": 0.45}, {"bond": "Br–Si", "length_Å": 2.525, "order": 0.46}], "moving_hydrogen's_intrinsic_charge_e": -0.18, "centre's_intrinsic_charge_e": 0.99, "atoms_Å": "W 0.000 0.000 0.000; Br -0.408 2.204 -0.856; Br 0.586 0.178 2.299; Br -2.404 -0.380 0.081; Br 2.238 0.077 -1.044; Br 0.366 -2.609 0.329; Si 0.423 -2.264 -2.172; H -0.346 -0.851 -1.514; H 0.649 -1.308 -3.288; H -0.857 -2.976 -2.371; H 1.608 -3.149 -2.186"}}, "rates": {"method": "Transition-state theory for this one path, with no tunnelling or recrossing, for a free precursor molecule in 100 Pa of the co-reactant. It's capped where the step or its reverse would outrun the collisions of hard spheres 5 Å across. It's the forward rate alone, in the high-pressure limit, so a small molecule at a reactor's pressure can be far slower, and a surface far faster. The rates aren't checked against measurements, and an error of 10 kJ/mol changes one 8-fold at 300 °C. The methods share their entropies, whose error can be tenfold too, and isn't in the spread.", "200 °C": {"log10_of_the_rate_per_s": {"ωB97M-V": -3.5, "PBE0-D3(BJ)": -2.8, "r²SCAN-D4": -4.2, "ωB97M(2)": -3.9, "CCSD(T)": -3.9}, "spread_across_methods_in_powers_of_ten": 1.5, "in_ωB97M-V": {"set_by": "the saddle", "ΔH_kJ_per_mol": 55, "log10_of_the_prefactor_of_exp(−ΔH/RT)_per_s": 2.5}}, "300 °C": {"log10_of_the_rate_per_s": {"ωB97M-V": -2.4, "PBE0-D3(BJ)": -1.8, "r²SCAN-D4": -3.0, "ωB97M(2)": -2.8, "CCSD(T)": -2.7}, "spread_across_methods_in_powers_of_ten": 1.2, "in_ωB97M-V": {"set_by": "the saddle", "ΔH_kJ_per_mol": 55, "log10_of_the_prefactor_of_exp(−ΔH/RT)_per_s": 2.6}}, "400 °C": {"log10_of_the_rate_per_s": {"ωB97M-V": -1.7, "PBE0-D3(BJ)": -1.1, "r²SCAN-D4": -2.1, "ωB97M(2)": -1.9, "CCSD(T)": -1.9}, "spread_across_methods_in_powers_of_ten": 1.0, "in_ωB97M-V": {"set_by": "the saddle", "ΔH_kJ_per_mol": 56, "log10_of_the_prefactor_of_exp(−ΔH/RT)_per_s": 2.7}}}, "species": [{"species": "WBr5", "name": "tungsten pentabromide", "formula": "Br5W", "spin": "doublet", "⟨S²⟩_in_ωB97M-V": 0.757, "starts_relaxed": {"by the learned potential": 16, "by DFT, until clearly higher": 6}, "in_PBE0-D3(BJ)": {"bonds_to_the_centre": [{"ligand": "Br", "count": 1, "distances_Å": {"W–Br": 2.366}, "bond_order": 1.11, "relaxed_force_constant_N_per_m": 199, "ligand's_intrinsic_charge_e": -0.13}, {"ligand": "Br", "count": 2, "distances_Å": {"W–Br": 2.452}, "bond_order": 0.91, "relaxed_force_constant_N_per_m": 181, "ligand's_intrinsic_charge_e": -0.28}, {"ligand": "Br", "count": 2, "distances_Å": {"W–Br": 2.388}, "bond_order": 1.06, "relaxed_force_constant_N_per_m": 209, "ligand's_intrinsic_charge_e": -0.17}], "angles_degrees": {"Br–W–Br": [89, 92, 118, 121, 175]}, "centre's_charge_e": {"intrinsic": 1.03, "Bader": 1.96}, "centre's_intrinsic_spin_population": 0.89, "dipole_moment_D": 0.82, "highest_filled_level_eV": -6.82, "orbital_gap_eV": 2.2, "zero_point_energy_kJ_per_mol": 11.2, "entropy_at_298_K_J_per_mol_K": 453, "strongest_harmonic_infrared_bands_[cm⁻¹,km/mol]": [[116, 2], [254, 92], [276, 72], [290, 49]], "atoms_Å": "W 0.000 0.000 0.000; Br -1.453 -1.838 0.332; Br -1.418 1.487 1.338; Br 1.536 -1.338 -1.366; Br -0.294 1.471 -1.858; Br 1.795 0.425 1.517"}}, {"species": "SiH4", "name": "silane", "formula": "H4Si", "smiles": "[SiH4]", "spin": "singlet"}, {"species": "WHBr4", "name": "tetrabromohydridotungsten", "formula": "HBr4W", "spin": "doublet", "⟨S²⟩_in_ωB97M-V": 0.757, "starts_relaxed": {"by the learned potential": 16, "by DFT, until clearly higher": 5}, "in_PBE0-D3(BJ)": {"bonds_to_the_centre": [{"ligand": "H", "count": 1, "distances_Å": {"W–H": 1.671}, "bond_order": 0.81, "relaxed_force_constant_N_per_m": 257, "ligand's_intrinsic_charge_e": -0.1}, {"ligand": "Br", "count": 2, "distances_Å": {"W–Br": 2.419}, "bond_order": 0.98, "relaxed_force_constant_N_per_m": 201, "ligand's_intrinsic_charge_e": -0.24}, {"ligand": "Br", "count": 2, "distances_Å": {"W–Br": 2.372}, "bond_order": 1.08, "relaxed_force_constant_N_per_m": 178, "ligand's_intrinsic_charge_e": -0.19}], "angles_degrees": {"Br–W–Br": [98, 116, 149], "Br–W–H": [74, 75, 122]}, "centre's_charge_e": {"intrinsic": 0.96, "Bader": 1.86}, "centre's_intrinsic_spin_population": 0.88, "dipole_moment_D": 0.45, "highest_filled_level_eV": -6.42, "orbital_gap_eV": 2.52, "zero_point_energy_kJ_per_mol": 29.9, "entropy_at_298_K_J_per_mol_K": 427, "strongest_harmonic_infrared_bands_[cm⁻¹,km/mol]": [[236, 3], [263, 154], [271, 10], [913, 6], [2109, 28]], "atoms_Å": "W 0.000 0.000 0.000; H -0.641 -0.709 1.371; Br -2.397 0.007 -0.328; Br 0.598 -1.267 -1.913; Br 1.902 -0.555 1.388; Br 0.367 2.337 -0.154"}}, {"species": "SiH3Br", "name": "bromosilane", "formula": "H3BrSi", "spin": "singlet", "starts_relaxed": {"by the learned potential": 16, "by DFT, until clearly higher": 3}, "in_PBE0-D3(BJ)": {"bonds_to_the_centre": [{"ligand": "H", "count": 3, "distances_Å": {"Si–H": 1.48}, "bond_order": 0.94, "relaxed_force_constant_N_per_m": 290, "ligand's_intrinsic_charge_e": -0.11}, {"ligand": "Br", "count": 1, "distances_Å": {"Si–Br": 2.217}, "bond_order": 0.96, "relaxed_force_constant_N_per_m": 234, "ligand's_intrinsic_charge_e": -0.28}], "angles_degrees": {"Br–Si–H": [108], "H–Si–H": [111]}, "centre's_charge_e": {"intrinsic": 0.62, "Bader": 2.69}, "dipole_moment_D": 1.25, "highest_filled_level_eV": -8.46, "orbital_gap_eV": 7.8, "zero_point_energy_kJ_per_mol": 67.2, "entropy_at_298_K_J_per_mol_K": 263, "strongest_harmonic_infrared_bands_[cm⁻¹,km/mol]": [[428, 40], [921, 284], [942, 96], [2240, 58], [2255, 161]], "atoms_Å": "Si 0.000 0.000 0.000; H -0.192 -1.029 -1.046; H -1.290 0.641 0.340; H 0.618 -0.595 1.205; Br 1.367 1.556 -0.791"}}], "notes_on_the_results": {"doubts": ["WBr5 has a degenerate ground state, whose spin–orbit lowering (about 14 kJ/mol to first order) is treated only roughly, and may be missed in part or wholly. Every method shares that error."]}, "run_times": ["search over shapes, conformers and spins, with the learned potential OrbMol-v2, 4 runs (5 to 6 atoms): 10 to 23 s each on 4 vCPUs (AMD EPYC).", "PBE0-D3(BJ) relaxations and vibrations, in the DFT code, 2 runs (6 atoms): 2,734 to 3,363 s each on 8 vCPUs (AMD EPYC).", "single points in four functionals, with PBE0's charges and bond orders, in the DFT code, 3 runs (6 to 11 atoms): 196 to 407 s each on 8 vCPUs (AMD EPYC).", "PBE0-D3(BJ) relaxations and vibrations, in the DFT code, 2 runs (5 atoms): 10 to 38 s each on 4 vCPUs (AMD EPYC).", "single points in four functionals, with PBE0's charges and bond orders, in the DFT code, 2 runs (5 atoms): 12 to 15 s each on 4 vCPUs (AMD EPYC).", "PBE0 single points without and with spin–orbit coupling, in the DFT code, 2 runs (6 to 11 atoms): 130 to 179 s each on 8 vCPUs (AMD EPYC).", "CCSD(T) in a triple-zeta basis, and MP2 in a quadruple-zeta one, in the DFT code (6 atoms): 120 s on one H200.", "PBE0 single points without and with spin–orbit coupling, in the DFT code, 3 runs (5 to 6 atoms): 2 to 156 s each on 4 vCPUs (AMD EPYC).", "CCSD(T) in a triple-zeta basis, and MP2 in a quadruple-zeta one, in the DFT code, 2 runs (5 atoms): 5 to 7 s each on 4 vCPUs (AMD EPYC).", "CCSD(T) in a triple-zeta basis, and MP2 in a quadruple-zeta one, in the DFT code, in which at least one calculation stopped for want of memory (6 atoms): 148 s on 16 vCPUs (AMD EPYC).", "CCSD(T) in a triple-zeta basis, and MP2 in a quadruple-zeta one, in the DFT code (6 atoms): 876 s on 32 vCPUs (AMD EPYC).", "search for the saddle point, with the learned potential OrbMol-v2 (11 atoms): 131 s on 4 vCPUs (AMD EPYC).", "PBE0-D3(BJ) saddle search and vibrations, in the DFT code (11 atoms): 2,493 s on 8 vCPUs (AMD EPYC).", "CCSD(T) in a triple-zeta basis, and MP2 in a quadruple-zeta one, in the DFT code (11 atoms): 253 s on one H100."]}